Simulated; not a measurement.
{"formula": "Y2Sc2O", "space_group": "P4/mmm", "property": "relaxed structure and formation energy", "method": {"name": "r²SCAN", "program": "dft", "known_error": "On compounds other than oxides and halides in our tests, it missed measured formation enthalpies by 0.06 eV per atom and volumes by 1.6% on average. Its competing phases and elements may have used one too. Put on one zero, their energies agreed within 0.13 meV per atom in nine of ten, but about one magnetic run in fifty ended in another state."}, "notes": ["A learned potential took the relaxation's first steps, and DFT finished it. No distortion of lower symmetry was looked for, except any that an order of spins or orbitals brings, so the crystal may be unstable against one.", "The hull is built from a list of measured and predicted phases of these elements, in the same method. Most of those were relaxed by a learned potential and then loosely by DFT, which in a few left the potential's cell as it was.", "In our tests the cohesive energies of 22 transition metals missed by 0.4 eV per atom on average, and a compound carries its elements' errors in proportion.", "The states at the Fermi level are averaged over about 0.1 eV.", "A label such as Sc1 counts that element's sites, in the structure's order.", "The formation energy is relative to hcp Y (ferromagnetic in r²SCAN, unlike the real metal; the moments lower it by about 40 meV per atom), hcp Sc (ferromagnetic in r²SCAN, unlike the real metal; the moments lower it by about 40 meV per atom) and O₂ molecules.", "Our list of phases has no other structure of this formula, so none was compared."], "structure": {"cell": {"a": 5.084, "c": 4.229}, "sites": [["Y", "2e", 0, 0.5, 0.5], ["Sc", "1a", 0, 0, 0], ["Sc", "1c", 0.5, 0.5, 0], ["O", "1b", 0, 0, 0.5]], "relaxed_in": "r²SCAN", "before_relaxation": {"source": "a calculated one from the Alexandria database", "space_group": "P4/mmm", "cell": {"a": 5.069, "c": 4.27}, "sites": [["Y", "2e", 0, 0.5, 0.5], ["Sc", "1a", 0, 0, 0], ["Sc", "1c", 0.5, 0.5, 0], ["O", "1b", 0, 0, 0.5]]}}, "values": {"formation_energy_eV_per_atom": -1.209, "energy_above_hull_meV_per_atom": 82, "cohesive_energy_eV_per_atom": 5.04, "band_gap_eV": 0.0, "states_at_fermi_level_per_eV_per_atom": 1.04, "unenhanced_sommerfeld_coefficient_mJ_per_K2_per_mol_of_atoms": 2.45, "density_g_per_cm3": 4.31, "volume_Å3_per_atom": 21.86, "magnetic_order": "none", "dimensions_of_bonding": 3, "is_polar": false, "nearest_neighbours_Å": {"Sc–O": 2.11, "Y–O": 2.54, "Y–Sc": 3.31}, "neighbours": {"Y": "2 O at 2.54 Å (180° apart), 8 Sc at 3.31 Å and 4 Y at 3.59 Å", "Sc1": "2 O at 2.11 Å (180° apart), 8 Y at 3.31 Å and 4 Sc at 3.59 Å", "Sc2": "8 Y at 3.31 Å and 4 Sc at 3.59 Å [cuboctahedron]", "O": "2 Sc at 2.11 Å (180° apart) and 4 Y at 2.54 Å [OSc₂Y₄ octahedron]"}, "lowest_mixture_of_other_formulas": [{"formula": "Sc", "share_of_atoms": 0.367}, {"formula": "Y3ScO6", "space_group": "R-3", "share_of_atoms": 0.333, "formation_energy_eV_per_atom": -3.873, "structure_is_by_analogy": true}, {"formula": "Y", "share_of_atoms": 0.3}], "energy_above_that_mixture_meV_per_atom": 82}, "notes_on_the_results": {"notes": ["The relaxed crystal is itself among the listed phases, one from Alexandria.", "No lower state came from starting with parallel or opposed spins. The first, coarse run had moments, which died in the relaxation."]}, "run_times": {"relaxation_and_ground_state": ["The learned potential PET-MAD, first guess at the structure, which DFT may not use (5 atoms): 13 s on 4 vCPUs (AMD EPYC).", "r²SCAN single point, 18 runs: from 5 s (5 atoms, 300 k-points, light settings) to 25 s (10 atoms, 160 k-points, spin-polarised, light settings) on 4 vCPUs (AMD EPYC), summing to 3.4 min.", "r²SCAN single point (10 atoms, 192 k-points, spin-polarised, light settings): 8 s on 16 vCPUs (AMD EPYC).", "r²SCAN relaxation, 2 runs (5 atoms, 360 k-points, spin-polarised, 5 steps): 15 to 16 s each on 4 vCPUs (AMD EPYC).", "r²SCAN single point with band energies (5 atoms, 384 k-points, bands at 198 k-points): 11 s on 4 vCPUs (AMD EPYC).", "Together these used 19 vCPU-minutes."]}}